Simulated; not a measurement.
{"formula": "MoMn3Ga2C2", "space_group": "P3m1", "property": "magnetic ground state among collinear orders", "method": {"name": "r²SCAN", "program": "dft", "known_error": "On metals of V to Ni other than oxides and halides in our tests, it told rightly whether a magnet has a net moment or is an antiferromagnet in 82 of 96, made strong magnets' net moments 14% too large on average, and gave moments to 13 of 22 that have no magnetic order. Its competing phases and elements may have used any of our builds. Put on one zero, their energies agreed within 0.13 meV per atom in nine of ten, but about one magnetic run in fifty ended in another state."}, "notes": ["The moments are spins alone, and a site's is that within a sphere whose radius is about 0.4 of its atom's shortest bond.", "A label such as Mn1 counts that element's sites, in the structure's order.", "Plain r²SCAN's moments in the antiferromagnetic metals that we tested were about right where the measured ones are large, but 1 to 2 μB too high where those are about 2 μB or less. Plain r²SCAN also gives moments, small or large, to many metals that have no magnetic order."], "caution": "Some of these results are doubtful; see the notes after them.", "values": {"magnetic_order": "antiferromagnetic", "kind_of_order_is_decided_in_this_method": false, "net_moment_μB_per_formula_unit": 0.0, "site_moments_μB": {"Mo": [0.04, -0.04], "Mn1": [2.38, -2.38], "Mn2": [2.39, -2.39], "Mn3": [2.36, -2.36], "Ga2": [0.06, -0.06], "C1": [0.28, -0.28], "C2": [0.13, -0.13]}, "list_of_orders": [{"order": "the ground state's order (spins opposed in none of the Mn1–Mn2 pairs at 2.70 Å, all of the Mn2–Mn3 pairs at 4.05 Å and none of the Mn1–Mn3 pairs at 6.69 Å)", "energy_meV_per_magnetic_atom": -14.8}, {"order": "spins opposed in none of the Mn1–Mn2 pairs at 2.70 Å, all of the Mn2–Mn3 pairs at 4.05 Å and all of the Mn1–Mn3 pairs at 6.69 Å", "energy_meV_per_magnetic_atom": -11.5}, {"order": "parallel spins", "energy_meV_per_magnetic_atom": 0}, {"order": "spins opposed in all of the Mn1–Mn2 pairs at 2.70 Å, all of the Mn2–Mn3 pairs at 4.05 Å and all of the Mn1–Mn3 pairs at 6.69 Å", "energy_meV_per_magnetic_atom": 25}]}, "structure": {"cell": {"a": 2.94, "c": 12.626}, "sites": [["Mo", "1a", 0, 0, 0], ["Mn", "1a", 0, 0, 0.3324], ["Mn", "1b", "1/3", "2/3", 0.4968], ["Mn", "1b", "1/3", "2/3", 0.8196], ["Ga", "1a", 0, 0, 0.6587], ["Ga", "1b", "1/3", "2/3", 0.1704], ["C", "1c", "2/3", "1/3", 0.4151], ["C", "1c", "2/3", "1/3", 0.9006]], "relaxed_in": "r²SCAN", "starting_structure": "a calculated one from the Open Quantum Materials Database"}, "ground_state": {"method": "r²SCAN", "program": "dft", "energy_above_hull_meV_per_atom": 34}, "notes_on_the_results": {"notes": ["By their coarse meshes of k-points, the list's energies can be several meV off.", "The magnetic order is undecided, since the lowest states are too close to rank with confidence. One of them has a net moment of 2.3 μB per formula unit, and the values are for another. Spins are parallel out to 3.98 Å, and opposed in all of the Mn2–Mn3 pairs at 4.07 Å and in none of the Mn1–Mn2 pairs at 4.95 Å. The spins form (001) layers 2.1 to 6.5 Å apart, three up and three down.", "This is the lowest state found from 22 collinear starts. The list's distances and energies, per Mn, are from rougher runs with fewer k-points, on the structure relaxed from parallel spins. With the two compared states relaxed and with the full k-points, this state lies 14.3 meV per Mn below parallel spins. The list leaves out further states, from +4.8 up."]}}